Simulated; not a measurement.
{"formula": "SrAl4O7", "space_group": "Pmn2_1", "property": "electric field gradients and quadrupole couplings", "method": {"name": "r²SCAN", "program": "dft", "known_error": "In our tests on 74 crystals, 83 quadrupole couplings of various elements lay typically 10% from the measured ones, and within 25% four times in five, though small ones can be far off."}, "notes": ["The gradients are for atoms at rest. Vzz is the tensor's principal value of largest size. A coupling is the size of eQVzz/h, for the isotope's tabulated quadrupole moment Q (Stone, IAEA, INDC(NDS)-0833, 2021). A site's number counts its element's sites in the structure's order.", "The remaining notes are on the crystal's structure and ground state.", "The gap in r²SCAN is typically 20 to 30% too narrow, by our tests."], "caution": "Some of these results are doubtful; see the notes after them.", "values": {"sites": {"Sr": {"Vzz_1e21_V_per_m2": 3.92, "asymmetry": 0.71, "isotope": "87Sr", "quadrupole_coupling_size_MHz": 28.9, "highest_NQR_line_MHz": 4.61}, "Al1": {"Vzz_1e21_V_per_m2": 2.19, "asymmetry": 0.14, "Vzz_axis": "towards a neighbouring O", "isotope": "27Al", "quadrupole_coupling_size_MHz": 7.75, "highest_NQR_line_MHz": 2.31}, "Al2": {"Vzz_1e21_V_per_m2": -2.81, "asymmetry": 0.41, "Vzz_axis": "at 32° to its shortest bond (to O)", "isotope": "27Al", "quadrupole_coupling_size_MHz": 9.96, "highest_NQR_line_MHz": 2.9}, "O1": {"Vzz_1e21_V_per_m2": -3.08, "asymmetry": 0.74, "isotope": "17O", "quadrupole_coupling_size_MHz": 1.9, "highest_NQR_line_MHz": 0.525}, "O2": {"Vzz_1e21_V_per_m2": -1.88, "asymmetry": 0.99, "isotope": "17O", "quadrupole_coupling_size_MHz": 1.16, "highest_NQR_line_MHz": 0.308}, "O3": {"Vzz_1e21_V_per_m2": -1.93, "asymmetry": 0.94, "isotope": "17O", "quadrupole_coupling_size_MHz": 1.2, "highest_NQR_line_MHz": 0.319}, "O4": {"Vzz_1e21_V_per_m2": -3.8, "asymmetry": 0.22, "isotope": "17O", "quadrupole_coupling_size_MHz": 2.35, "highest_NQR_line_MHz": 0.699}}}, "structure": {"cell": {"a": 12.759, "b": 5.13, "c": 4.879}, "sites": [["Sr", "2a", 0, 0.1382, 0], ["Al", "4b", 0.1186, 0.6739, 0.4429], ["Al", "4b", 0.249, 0.1751, 0.4315], ["O", "2a", 0, 0.794, 0.327], ["O", "4b", 0.1312, 0.7431, 0.7907], ["O", "4b", 0.1349, 0.3459, 0.3608], ["O", "4b", 0.2235, 0.8589, 0.2882]], "relaxed_in": "r²SCAN", "starting_structure": "a calculated one from the Alexandria database"}, "ground_state": {"method": "r²SCAN", "program": "dft", "energy_above_hull_meV_per_atom": 81, "magnetic_order": "none"}, "notes_on_the_results": {"notes": ["By Löwdin's projections, Al1's p orbital along the axis of Vzz holds 0.39 electrons, and the two across it 0.40 each on average; Al2's p orbital along the axis of Vzz holds 0.42 electrons, and the two across it 0.38 each on average. These counts move charge from anions to cations, so they compare only between sites with like neighbours, and to about 0.03 electron. In our tests an imbalance of under 0.2 electron followed the gradient poorly.", "Where the asymmetry is near 1, Vzz's sign and axis say little.", "The remaining notes are on the crystal's structure and ground state.", "Another structure of this formula, a measured one (COD 9007445) in space group C2/c, lies 68 meV per atom below the crystal."]}, "run_times": {"this_property": ["r²SCAN single point with electric field gradients (24 atoms, 120 k-points): 26 s on 4 vCPUs (AMD EPYC).", "r²SCAN single point (24 atoms, 120 k-points): 39 s on 4 vCPUs (AMD EPYC).", "Together these used 4.3 vCPU-minutes."]}}